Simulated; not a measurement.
{"material": "amorphous La₂Si₂O₇", "defect": "Zr in place of La", "method": "These results are calculated by density functional theory, in the hybrid HSE06 unless a key names another functional. The film is modelled by 6 periodic cells, with no surface, which were chosen from 8 for a low energy, a wide gap and few dangling bonds. First the learned potential PET-MAD-S 1.6 quenched them from the melt at about 70 K/ps, with springs to keep hot anions from pairing. r²SCAN then aged each by keeping whichever of over 100 local disturbances lowered it, and r²SCAN+rVV10 relaxed it to zero stress. Plain r²SCAN then relaxed its atoms once more. Each site is a random La atom of a cell. The film only relaxes about the defect, and isn't melted or annealed with it, so an impurity that was there during growth may be bonded otherwise. Our plane-wave PAW DFT code relaxed each charge at fixed volume and spin, first in r²SCAN (500 eV) from distorted starts and from the neighbouring charges' structures, and then in HSE06 (450 eV) from the best of those, at Γ. Spin–orbit coupling and zero-point motion are left out. Charged cells have Kumagai and Oba's correction, and vertical levels that of Gake et al., both in our own code, with the film's dielectric constants from perturbation theory in r²SCAN, at Γ in one to three of its cells. A carrier that is trapped away from the defect gets a point charge of its own, even in a neutral cell. Where such a neutral has one pair and no spin, the defect's point charge is shifted by the dipole of the ions' moves. With a distant carrier the correction is rough, and can be off by more than the error stated below.", "known_error": "In our tests, mostly on vacancies, H and main-group guests in oxides and nitrides, a site's thermodynamic level in HSE06 moved by 0.05 eV in VASP at the same structures (root mean square), by 0.2 in a cell four times as large, and by 0.2 with 60% more starts, which moved a mean of six sites by 0.1. Most hardly moved, and a few by 1 eV or more. Those starts moved HSE06's vertical levels by 0.4 eV, and formation energies in both HSE06 and r²SCAN by 0.2, apart from two sites in Si₃N₄. Where we compared them, HSE06's gaps of such cells lay from about 1.5 eV under measured ones (SiO₂ and AlN) to about 1 over (Nb₂O₅), so whether a level near an edge is in a real film's gap isn't settled.", "check_against_measurements": "In HSE06, eleven vertical levels in amorphous oxides were 0.9 eV from measured absorption, photoemission and detrapping energies (root mean square), which misses our bar of 0.6, though an absorption also has the attraction that these leave out. The error in a change was 1.2 eV, against 2.1 for predicting none. HSE06's thermodynamic levels in two silicate glasses failed against redox potentials in melts: under 80% of pairs were in order, and changes were worse than predicting none. A melt compensates each charge and these cells don't, and the errors follow the defect's charge, by about 1 eV for each unit.", "definitions": "A level is the Fermi level at which two relaxed charges are equal in energy, whatever barrier lies between them. A vertical level keeps the atoms of its first charge, and has no attraction between electron and hole. Each method's edges are its own highest filled and lowest empty levels of the same cell with nothing added. They can be tail states, and they and the film's own traps can lie on the miscoordinated atoms that a fast quench leaves. U is the level at which a charge gains an electron less that at which it loses one. It is given only at sites where every carrier is on or beside the defect, and the spin on the Zr changes in both steps with no bond between anions made or broken, so its mean needn't be the difference of the mean levels. A carrier counts as spread if under about half of it lies in a sphere of 15 atoms' volume. So small a cell can't hold a shallow, hydrogen-like state. A state with no unpaired electron is spin-restricted. Each method has its own state of each charge, which is the lowest that it found before any correction, except that one with a spread carrier has to be 0.7 eV lower to count, and one with a carrier trapped elsewhere 0.5 eV. Charges that weren't tried can be lower, as the film itself can trap further carriers. A bond is any contact within 0.45 Å of the covalent radii's sum that no third atom bridges at over 80°. But two cations, or two anions, that have two N or O neighbours in common count as bonded only if they share a filled orbital near the gap. Formation energies have the Fermi level at the method's own valence edge, and exchange atoms with ω-Zr and double hcp La. They leave out what the glass itself gained, where undoing the defect shows a gain. If the Zr held all the change, its formal valence would be the charge plus 3. An atom's spin or share is that in its Voronoi cell. Where a state lists contacts between the film's cations, two that have an N or O neighbour in common appear only if they share a filled orbital near the gap. A real bond can be missing from that list.", "charges_tried": ["+1", "0", "−1"], "site": "4 of 6", "place_angstrom": [1.68, 7.11, 2.46], "bonds_of_the_La_that_was_there_in_r2scan": "O at 2.25, O at 2.43, O at 2.44, O at 2.45, O at 2.50, O at 2.51, O at 2.90 Å", "the_host_cells_atoms_by_number_of_bonds_in_r2scan": {"La": {"7": 9, "8": 11}, "O": {"2": 6, "3": 37, "4": 27}, "Si": {"4": 20}}, "structure_before_relaxing_made_from_the_r2scan_host": {"lattice_angstrom": [[11.594, 0.433, 0.045], [0.423, 11.785, 0.27], [0.039, 0.266, 11.547]], "positions_angstrom": {"La1": [11.69, 1.93, 10.13], "La2": [5.4, 6.69, 3.81], "La3": [5.54, 3.78, 9.03], "La4": [2.42, 5.55, 10.55], "La5": [10.77, 10.12, 4.49], "La6": [8.14, 5.8, 6.64], "La7": [7.86, 1.91, 0.59], "La8": [6.94, 9.87, 1.71], "La9": [2.31, 8.51, 5.87], "La10": [8.22, 9.17, 9.61], "La11": [11.23, 7.42, 8.13], "La12": [4.3, 11.31, -0.35], "La13": [8.88, 5.69, 10.52], "La14": [5.72, 9.76, 6.34], "La15": [11.24, 1.86, 6.17], "La16": [9.52, 6.13, 2.95], "La17": [7.69, 0.69, 6.08], "La18": [2.5, 3.75, 3.77], "La19": [3.79, 1.37, 6.9], "O20": [11.83, 5.57, 4.06], "O21": [1.17, 5.06, 8.59], "O22": [5.04, 6.18, 0.65], "O23": [7.42, 1.89, 9.53], "O24": [5.51, 12.78, 9.32], "O25": [6.96, 2.61, 4.5], "O26": [6.04, 2.8, 6.89], "O27": [5.96, 5.86, 8.06], "O28": [0.39, 9.15, 11.38], "O29": [3.55, 8.46, 3.29], "O30": [6.94, 7.68, 5.48], "O31": [5.33, 1.5, 0.43], "O32": [8.02, 8.3, 3.1], "O33": [1.81, 0.94, 11.66], "O34": [9.4, 1.95, 4.73], "O35": [0.67, 3.67, 10.91], "O36": [2.05, 1.39, 5.09], "O37": [5.17, 3.83, 1.8], "O38": [0.91, 8.43, 4.11], "O39": [6.08, 4.99, 5.26], "O40": [8.93, 7.01, 8.53], "O41": [1.37, 4.0, 6.07], "O42": [10.89, 7.77, 1.8], "O43": [10.59, 5.49, 6.58], "O44": [0.71, 11.15, 8.43], "O45": [10.34, 11.55, 6.72], "O46": [8.82, 4.54, 4.57], "O47": [3.11, 2.29, 1.72], "O48": [8.54, 3.02, 2.39], "O49": [0.53, 2.5, 1.81], "O50": [6.31, 8.57, 8.31], "O51": [4.29, 7.69, 7.0], "O52": [1.46, 4.9, 1.29], "O53": [5.73, 9.53, 3.85], "O54": [9.49, 2.04, 7.83], "O55": [4.49, 10.74, 1.95], "O56": [4.0, 3.8, 10.99], "O57": [3.32, 5.77, 3.69], "O58": [3.26, 3.56, 8.01], "O59": [9.45, 9.68, 0.51], "O60": [6.91, 4.52, 11.41], "O61": [11.02, 10.83, 2.35], "O62": [8.01, 4.22, 8.55], "O63": [0.96, 11.17, 5.2], "O64": [8.16, 10.04, 5.28], "O65": [7.0, 11.34, 10.95], "O66": [2.44, 0.51, 9.03], "O67": [9.53, 3.19, 10.31], "O68": [7.12, 7.39, 10.9], "O69": [3.52, 10.73, 4.56], "O70": [10.12, 7.74, 10.82], "O71": [5.87, 11.94, 6.24], "O72": [5.31, 8.88, 0.04], "O73": [7.66, 11.35, 8.43], "O74": [1.63, 0.33, 2.7], "O75": [1.45, 7.59, 9.46], "O76": [4.32, 2.97, 4.97], "O77": [2.56, 7.76, 11.76], "O78": [3.18, 10.48, 7.41], "O79": [0.26, 9.03, 6.87], "O80": [9.88, 0.77, 11.46], "O81": [1.09, 6.57, 6.18], "O82": [2.54, 9.91, 10.04], "O83": [10.27, 9.83, 8.85], "O84": [8.49, 11.58, 1.96], "O85": [7.05, 5.7, 2.22], "O86": [4.61, 7.21, 9.77], "O87": [10.37, 4.9, 1.03], "O88": [0.79, 2.45, 7.99], "O89": [9.53, 7.72, 5.08], "Si90": [0.27, 3.86, 0.87], "Si91": [10.62, 8.49, 0.39], "Si92": [7.01, 12.23, 9.6], "Si93": [9.93, 11.14, 1.26], "Si94": [1.67, 3.8, 7.73], "Si95": [8.14, 8.49, 4.73], "Si96": [11.13, 10.62, 7.77], "Si97": [1.75, 8.6, 10.66], "Si98": [2.35, 10.9, 8.71], "Si99": [4.25, 9.9, 3.3], "Si100": [8.48, 3.08, 3.99], "Si101": [5.8, 3.42, 5.39], "Si102": [5.27, 7.3, 8.23], "Si103": [6.13, 5.0, 1.11], "Si104": [5.52, 7.63, 11.11], "Si105": [1.83, 0.02, 4.26], "Si106": [8.7, 2.83, 8.96], "Si107": [11.91, 5.7, 5.68], "Si108": [1.73, 1.4, 1.53], "Si109": [4.41, 2.76, 0.8], "Zr110": [1.68, 7.11, 2.46]}}, "gap_in_hse06_ev": 5.71, "gap_in_r2scan_ev": 4.49, "levels": [{"charges": "+1/0", "above_valence_edge_in_hse06_ev": 4.8, "below_conduction_edge_in_hse06_ev": 0.91, "above_valence_edge_in_r2scan_ev": 3.86, "notes_on_hse06": ["Here a carrier lies mainly on the film's atoms beyond the defect's first neighbours at charge 0, in a trap that the film has anyway or that the defect made."]}, {"charges": "0/−1", "above_valence_edge_in_hse06_ev": 5.09, "below_conduction_edge_in_hse06_ev": 0.63, "above_valence_edge_in_r2scan_ev": 4.45, "notes_on_hse06": ["Here a carrier lies mainly on the film's atoms beyond the defect's first neighbours at charge 0, in a trap that the film has anyway or that the defect made."]}], "vertical_levels": [{"from_charge": "−1", "to_charge": "0", "above_valence_edge_in_hse06_ev": 1.6, "below_conduction_edge_in_hse06_ev": 4.11}], "states_in_hse06": [{"charge": "+1", "unpaired_electrons": 0, "lowest_of_the_charges_tried_at_fermi_levels": "below 4.80 eV", "formation_energy_in_r2scan_ev": -2.34, "correction_included_in_hse06_ev": 0.06, "bonds_of_the_added_Zr": "O at 1.97, O at 2.02, O at 2.08, O at 2.17, O at 2.25, O at 2.38 Å", "unpaired_electrons_tried_in_either_method": [0], "starts": {"HSE06": 1, "r²SCAN": 7}, "largest_force_ev_per_angstrom": 0.032, "relaxed_positions_of_atoms_that_moved_over_0.15_angstrom": {"La2": [5.58, 6.56, 3.69], "La5": [10.85, 9.98, 4.45], "La9": [2.31, 8.25, 5.89], "La14": [5.52, 9.64, 6.19], "La17": [7.59, 0.56, 5.97], "La18": [2.42, 3.98, 3.72], "O20": [11.73, 5.42, 4.14], "O28": [0.35, 9.24, 11.24], "O29": [2.92, 8.93, 2.31], "O32": [7.85, 8.21, 3.05], "O33": [1.86, 1.11, 11.65], "O34": [9.3, 2.13, 5.04], "O35": [0.71, 3.81, 11.04], "O36": [2.06, 1.24, 5.19], "O38": [1.02, 8.15, 3.96], "O42": [11.19, 7.84, 1.78], "O46": [8.67, 4.68, 4.53], "O47": [3.15, 2.45, 1.75], "O48": [8.64, 2.91, 2.53], "O49": [0.61, 2.62, 1.91], "O52": [1.43, 5.09, 1.47], "O53": [5.14, 8.93, 3.76], "O54": [9.81, 1.97, 8.22], "O55": [4.75, 10.87, 2.04], "O57": [3.13, 6.2, 3.48], "O63": [0.84, 11.18, 5.05], "O64": [7.97, 10.06, 5.08], "O66": [2.56, 0.36, 8.91], "O67": [9.5, 3.3, 10.47], "O69": [3.36, 10.55, 4.44], "O71": [5.79, 11.81, 6.22], "O76": [4.21, 3.08, 4.89], "O77": [2.33, 7.67, 11.81], "O78": [3.14, 10.22, 7.35], "O83": [10.29, 9.7, 8.76], "O85": [7.19, 5.67, 2.07], "O89": [9.54, 7.85, 4.95], "Si90": [0.29, 3.99, 0.99], "Si98": [2.38, 10.76, 8.66], "Si99": [3.99, 9.85, 3.04], "Si107": [11.82, 5.58, 5.75], "Zr110": [1.76, 7.28, 2.36]}}, {"charge": "0", "unpaired_electrons": 1, "carriers": "some trapped elsewhere in the film", "lowest_of_the_charges_tried_at_fermi_levels": "above 4.80 eV and below 5.09 eV", "formation_energy_in_r2scan_ev": 1.52, "correction_included_in_hse06_ev": 0.02, "bonds_of_the_added_Zr": "O at 1.95, O at 2.06, O at 2.08, O at 2.16, O at 2.27, O at 2.33 Å", "atoms_with_most_spin": [{"atom": "La14", "spin": 0.22, "from_the_added_atom_angstrom": 5.8, "bonds": "O at 2.25, O at 2.44, O at 2.49, O at 2.60, O at 2.64, O at 2.70, O at 2.90, O at 2.96 Å"}, {"atom": "La2", "spin": 0.22, "from_the_added_atom_angstrom": 3.8, "bonds": "O at 2.37, O at 2.41, O at 2.49, O at 2.58, O at 2.62, O at 2.87, O at 2.97 Å"}, {"atom": "La9", "spin": 0.21, "from_the_added_atom_angstrom": 3.7, "bonds": "O at 2.27, O at 2.35, O at 2.38, O at 2.40, O at 2.59, O at 2.99 Å"}], "other_minima": [{"uncorrected_energy_over_this_in_hse06_ev": 0.66, "unpaired_electrons": 1, "carriers": "on or beside the defect"}, {"uncorrected_energy_over_this_in_hse06_ev": 1.56, "unpaired_electrons": 1}, {"uncorrected_energy_over_this_in_hse06_ev": 1.99, "unpaired_electrons": 1, "carriers": "on or beside the defect"}], "unpaired_electrons_tried_in_either_method": [1], "starts": {"HSE06": 5, "r²SCAN": 13}, "largest_force_ev_per_angstrom": 0.022, "relaxed_positions_of_atoms_that_moved_over_0.15_angstrom": {"La5": [10.86, 9.92, 4.47], "La9": [2.36, 8.17, 5.89], "La14": [5.48, 9.53, 6.19], "La15": [11.24, 1.73, 6.26], "La17": [7.58, 0.48, 5.93], "O20": [11.67, 5.31, 4.15], "O22": [5.12, 6.29, 0.8], "O27": [6.02, 5.82, 8.21], "O28": [0.33, 9.26, 11.28], "O29": [3.34, 8.51, 2.6], "O33": [1.86, 1.09, 11.6], "O34": [9.3, 2.06, 5.01], "O35": [0.69, 3.82, 11.0], "O36": [2.06, 1.22, 5.12], "O38": [1.04, 8.15, 3.91], "O42": [11.2, 7.82, 1.79], "O43": [10.5, 5.36, 6.7], "O44": [0.76, 11.02, 8.36], "O46": [8.7, 4.63, 4.61], "O48": [8.65, 2.95, 2.54], "O51": [4.16, 7.48, 7.23], "O52": [1.41, 5.08, 1.44], "O53": [5.57, 9.3, 3.6], "O54": [9.82, 1.97, 8.22], "O55": [4.54, 10.87, 1.88], "O57": [3.0, 5.99, 3.56], "O63": [0.85, 11.14, 5.03], "O66": [2.59, 0.33, 8.86], "O67": [9.5, 3.3, 10.46], "O69": [3.38, 10.54, 4.37], "O71": [5.79, 11.75, 6.2], "O77": [2.34, 7.73, 11.87], "O78": [3.12, 10.19, 7.33], "O81": [0.93, 6.43, 6.16], "O83": [10.3, 9.69, 8.77], "Si90": [0.28, 3.99, 0.96], "Si98": [2.39, 10.73, 8.63], "Si99": [4.13, 9.83, 3.04], "Si107": [11.78, 5.52, 5.75]}}, {"charge": "−1", "unpaired_electrons": 0, "carriers": "on or beside the defect", "lowest_of_the_charges_tried_at_fermi_levels": "above 5.09 eV", "formation_energy_in_r2scan_ev": 5.97, "correction_included_in_hse06_ev": 0.14, "bonds_of_the_added_Zr": "O at 1.98, O at 2.04, O at 2.05, O at 2.15, Si at 2.61, O at 2.65 Å", "other_minima": [{"uncorrected_energy_over_this_in_hse06_ev": 0.3, "unpaired_electrons": 0}, {"uncorrected_energy_over_this_in_hse06_ev": 0.31, "unpaired_electrons": 2, "carriers": "some trapped elsewhere in the film"}, {"uncorrected_energy_over_this_in_hse06_ev": 0.47, "unpaired_electrons": 2, "carriers": "some trapped elsewhere in the film"}], "unpaired_electrons_tried_in_either_method": [0, 2], "starts": {"HSE06": 4, "r²SCAN": 17}, "largest_force_ev_per_angstrom": 0.023, "relaxed_positions_of_atoms_that_moved_over_0.15_angstrom": {"La1": [11.66, 2.12, 10.13], "La2": [5.92, 6.51, 3.73], "La4": [2.61, 5.61, 10.66], "La5": [11.26, 9.64, 4.16], "La6": [8.13, 5.77, 6.82], "La7": [7.84, 2.03, 0.74], "La8": [6.92, 9.76, 1.52], "La9": [2.55, 8.26, 5.99], "La12": [4.32, 11.42, -0.51], "La13": [8.81, 5.82, 10.74], "La14": [5.72, 9.55, 6.35], "La16": [9.73, 6.12, 2.94], "La17": [7.62, 0.52, 5.84], "La18": [2.5, 4.05, 3.63], "La19": [3.8, 1.28, 6.77], "O20": [11.71, 5.32, 4.13], "O21": [1.5, 5.16, 8.54], "O22": [4.92, 5.91, 0.25], "O25": [6.87, 2.71, 4.41], "O26": [5.95, 2.59, 6.8], "O27": [6.02, 5.91, 8.52], "O28": [0.33, 9.2, 11.56], "O29": [5.1, 7.79, 1.72], "O30": [7.13, 7.63, 5.59], "O31": [5.27, 1.36, 0.44], "O32": [7.8, 8.16, 3.17], "O34": [9.29, 2.31, 5.11], "O35": [0.73, 3.82, 10.86], "O37": [5.26, 3.73, 1.67], "O38": [1.72, 8.29, 3.73], "O39": [6.02, 4.97, 5.55], "O40": [9.07, 6.92, 8.72], "O42": [10.74, 8.1, 2.13], "O46": [8.54, 4.83, 4.52], "O48": [8.72, 3.06, 2.55], "O51": [4.33, 7.57, 7.28], "O53": [4.58, 8.56, 4.39], "O54": [9.89, 2.0, 8.31], "O55": [5.41, 10.7, 2.89], "O56": [3.97, 3.64, 10.92], "O57": [3.58, 6.03, 3.43], "O58": [3.4, 3.45, 7.89], "O59": [9.44, 9.87, 0.56], "O60": [6.87, 4.4, 11.18], "O61": [10.91, 11.0, 2.46], "O62": [8.03, 4.02, 8.37], "O63": [0.77, 11.2, 5.01], "O64": [8.0, 10.04, 5.17], "O65": [7.11, 11.25, 10.82], "O66": [2.52, 0.41, 8.85], "O67": [9.46, 3.42, 10.46], "O68": [6.97, 7.88, 11.25], "O69": [3.38, 10.74, 4.66], "O70": [9.96, 7.83, 11.16], "O71": [5.84, 11.74, 6.24], "O72": [5.02, 9.33, -0.11], "O73": [7.81, 11.43, 8.34], "O75": [1.34, 7.51, 9.76], "O76": [4.24, 3.06, 4.86], "O77": [2.56, 7.95, 11.97], "O78": [3.14, 10.19, 7.45], "O79": [0.36, 8.98, 6.74], "O80": [9.86, 0.96, 11.58], "O81": [0.95, 6.58, 6.02], "O82": [2.36, 9.94, 10.09], "O83": [10.36, 9.66, 8.72], "O84": [8.39, 11.7, 1.96], "O85": [7.16, 5.59, 1.81], "O86": [4.53, 7.59, 9.97], "O87": [10.5, 5.02, 1.03], "O89": [9.69, 7.9, 4.94], "Si91": [10.55, 8.63, 0.63], "Si93": [9.85, 11.32, 1.34], "Si94": [1.84, 3.82, 7.71], "Si96": [11.15, 10.54, 7.63], "Si97": [1.65, 8.66, 10.82], "Si99": [4.11, 9.89, 3.38], "Si100": [8.42, 3.26, 4.1], "Si102": [5.32, 7.37, 8.55], "Si103": [6.07, 4.92, 0.84], "Si104": [5.32, 7.92, 11.5], "Si106": [8.79, 2.82, 9.11], "Zr110": [3.06, 7.71, 2.39]}}]}